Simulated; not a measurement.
{"formula": "Ag4Sn3Te8", "space_group": "R-3m", "property": "plasma frequency and Fermi velocity", "method": {"name": "r²SCAN+rVV10", "program": "The DFT code and BoltzTraP2 26.3.1", "known_error": "In our tests on 28 metals, its plasma frequencies missed the measured ones by 13% in the median and were mostly too high, most of all in the magnets Fe and FeSn, at 1.7 and 2.6 times the measured."}, "notes": ["BoltzTraP2 interpolated the bands from 1024 irreducible k-points. The sums over the Fermi surface are at 300 K, without spin–orbit coupling. The plasma frequency is Drude's, unscreened. All electrons are taken to have one mean free path λ, which isn't calculated. Correlations that make electrons heavier are left out."], "structure": {"cell": {"a": 8.502, "c": 21.431}, "sites": [["Ag", "3a", 0, 0, 0], ["Ag", "3b", 0, 0, 0.5], ["Ag", "6c", 0, 0, 0.3721], ["Sn", "9d", 0.5, 0, 0.5], ["Te", "6c", 0, 0, 0.246], ["Te", "18h", 0.1571, 0.8429, 0.085]], "relaxed_in": "r²SCAN+rVV10", "starting_structure": "a calculated one from the Alexandria database"}, "values": {"plasma_frequency_eV": 2.21, "rms_fermi_velocity_1e5_m_per_s": 4.02, "resistivity_times_mean_free_path_1e-16_ohm_m2": 41.9, "lowest_plasma_frequency_eV": 1.95, "highest_plasma_frequency_eV": 2.33, "resistivity_times_mean_free_path_along_best_axis_1e-16_ohm_m2": 38.1, "resistivity_times_mean_free_path_along_worst_axis_1e-16_ohm_m2": 52.4}, "ground_state": {"method": "r²SCAN+rVV10", "program": "dft", "energy_above_hull_meV_per_atom": 72, "magnetic_order": "none"}, "notes_on_the_results": {"notes": ["The plasma frequency is 2.33 eV in the ab plane and 1.95 along c, with a root mean square of 2.21. On their own k-mesh, these sums have 0.34 states per eV and atom at the Fermi level.", "The resistivity times λ is 38.1 × 10⁻¹⁶ Ω m² in the ab plane and 52.4 along c, with a harmonic mean of 41.9."]}, "run_times": {"this_property": ["r²SCAN+rVV10 single point with band energies, 10 runs (15 atoms, 5×5×5 k-mesh): from 20 s (bands at 65 k-points) to 1.9 min (bands at 512 k-points) on 16 vCPUs (Intel Xeon), summing to 11 min.", "BoltzTraP2, band interpolation and Boltzmann transport, 5 runs (15 atoms, 7 bands): from 2 s (32 irreducible k-points) to 9 s (1,024 irreducible k-points) on 4 vCPUs (AMD EPYC), summing to 23 s.", "Together these used 2.9 vCPU-hours."]}}